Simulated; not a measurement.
{"formula": "Rb2TaOF5", "space_group": "I4mm", "property": "spin–orbit splittings at the band edges", "method": {"name": "r²SCAN with spin–orbit coupling", "program": "dft", "known_error": "In our tests on 11 semiconductors with no atom heavier than tellurium, r²SCAN's split-off energies were typically 5% under the measured ones (in Carrier and Wei, arXiv:cond-mat/0403409), while its gaps are usually too narrow, and its spin splittings have had only one test against measurement (Sakano et al., arXiv:1205.3005)."}, "notes": ["The bands, and so the gap, were made self-consistent with spin–orbit coupling, with no atom moved.", "Coordinates of k are in the reciprocal axes of the conventional cell.", "The remaining notes are on the crystal's structure and ground state.", "In a wide-gap oxide of Ti, V, Nb, Ta, Mo or W, the gap in r²SCAN is typically 0 to 15% below the measured edge of absorption, by our tests."], "values": {"r²SCAN_gap_without_the_coupling_eV": 5.83, "r²SCAN_gap_with_the_coupling_eV": 5.75, "valence_top_at": "near k = (0.21, 0.16, 0)", "conduction_bottom_at": "Γ", "valence_spin_splitting_meV": 33, "conduction_spin_splitting_meV": 0, "conduction_spin_splitting_coefficient_α_eV_Å": "under 0.05"}, "structure": {"cell": {"a": 5.955, "c": 9.589}, "sites": [["Rb", "4b", 0, 0.5, 0], ["Ta", "2a", 0, 0, 0.251], ["O", "2a", 0, 0, 0.4364], ["F", "2a", 0, 0, 0.033], ["F", "8c", 0.2291, 0.2291, 0.2272]], "relaxed_in": "r²SCAN", "starting_structure": "a calculated one from the Alexandria database"}, "ground_state": {"method": "r²SCAN", "program": "dft", "energy_above_hull_meV_per_atom": 46, "magnetic_order": "none"}, "notes_on_the_results": {"notes": ["Without the coupling, neither edge is a threefold level that lies clear of the other bands, so no split-off energy is given.", "Spins at the valence edge: the band's two branches lie 33 meV apart. The edge is a valley away from the k-points at which time reversal makes them meet, so it has no linear coefficient.", "Spins at the conduction edge: the band's two branches lie within 1 meV of each other. Near Γ they have no splitting that is linear in k, or one with a coefficient under 0.05 eV Å. The fit gives about 0.018, which is too small to be resolved here."]}, "run_times": {"this_property": ["r²SCAN+SOC single point with band energies (9 atoms, 75 k-points, with a search for the band edges over many further k-points): 27 s on 16 vCPUs (Intel Xeon)."]}}